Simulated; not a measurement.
{"formula": "BaAgF5", "space_group": "P-1", "property": "Seebeck coefficient against doping and temperature", "of": {"carriers": "electrons"}, "method": {"name": "Boltzmann equation at a constant relaxation time, on r²SCAN's bands with spin–orbit coupling", "program": "The DFT code and BoltzTraP2 26.3.1", "known_error": "In our only tests with gaps over 1 eV in r²SCAN, on three oxides and TiCoSb, whose gaps reach 2.2 eV, it fell short of all 14 measured coefficients, typically by a third."}, "notes": ["BoltzTraP2 interpolated the bands from 277 k-points that symmetry leaves distinct, and misses further points near the edges by about 1 meV.", "Each mass is that of one parabolic band with as many electrons and the same conductivity or Seebeck coefficient. Those are of the electrons alone, and count the undoped crystal's own among them.", "The values without an axis are for grains of all orientations side by side. In so low a symmetry the axes are the conductivity's principal ones, which are found anew at each doping and temperature.", "While one sign of carrier conducts, the coefficient depends on how the relaxation time changes with energy, and not on its length. The second set of values has scattering in proportion to the density of states, which in doped crystals missed measurements by more, nearly always falling short, and sometimes had the wrong sign.", "Doping only moves the Fermi level in the static crystal's bands, which is crude at 10²¹ per cm³. Phonon drag and polarons are left out, and whether the crystal can be so doped or so heated isn't calculated.", "The remaining notes are on the crystal's structure and ground state.", "In our tests on oxides and fluorides of Cu or Ag that is beyond divalent, the gap in r²SCAN was typically 45 to 65% narrower than HSE06's, which may itself be too wide."], "caution": "Some of these results are doubtful; see the notes after them.", "values": {"net_doping_per_cm3": [1e+18, 1e+19, 1e+20, 1e+21], "seebeck_coefficient_microvolt_per_K": {"300 K": [-787, -588, -390, -190], "600 K": [-825, -626, -428, -227], "900 K": [-226, -630, -442, -241]}, "seebeck_coefficient_with_scattering_by_density_of_states_microvolt_per_K": {"300 K": [-754, -556, -358, -165], "600 K": [-817, -619, -421, -222], "900 K": [98, -617, -442, -242]}, "seebeck_coefficient_by_axis_microvolt_per_K": {"best conducting": {"300 K": [-795, -597, -398, -197], "600 K": [-829, -630, -432, -231], "900 K": [-273, -637, -444, -243]}, "second": {"300 K": [-764, -566, -368, -168], "600 K": [-813, -615, -416, -216], "900 K": [28, -631, -436, -235]}, "third": {"300 K": [-785, -586, -388, -187], "600 K": [-820, -621, -423, -222], "900 K": [-339, -488, -436, -236]}}, "conductivity_over_relaxation_time_1e18_per_ohm_m_s": {"300 K": [0.0017, 0.017, 0.17, 1.5], "600 K": [0.00097, 0.0097, 0.096, 0.9], "900 K": [0.0011, 0.0069, 0.068, 0.65]}, "conductivity_over_relaxation_time_by_axis_1e18_per_ohm_m_s": {"best conducting": {"300 K": [0.0035, 0.035, 0.35, 3.2], "600 K": [0.0021, 0.021, 0.21, 2.0], "900 K": [0.0023, 0.015, 0.15, 1.4]}, "second": {"300 K": [0.0013, 0.013, 0.13, 1.1], "600 K": [0.00067, 0.0067, 0.066, 0.6], "900 K": [0.00065, 0.0045, 0.045, 0.42]}, "third": {"300 K": [0.00021, 0.0021, 0.021, 0.19], "600 K": [0.00012, 0.0012, 0.012, 0.11], "900 K": [0.00053, 0.00089, 0.0081, 0.076]}}, "undoped_seebeck_coefficient_microvolt_per_K": {"900 K": 573}, "undoped_seebeck_coefficient_with_scattering_by_density_of_states_microvolt_per_K": {"900 K": 711}, "undoped_seebeck_coefficient_by_axis_microvolt_per_K": {"best conducting": {"900 K": 740}, "second": {"900 K": -7}, "third": {"900 K": -139}}, "undoped_conductivity_over_relaxation_time_1e18_per_ohm_m_s": {"900 K": 0.0014}, "undoped_conductivity_over_relaxation_time_by_axis_1e18_per_ohm_m_s": {"best conducting": {"900 K": 0.0034}, "second": {"900 K": 0.00059}, "third": {"900 K": 0.00032}}, "undoped_carriers_of_each_sign_per_cm3": {"900 K": 3.6e+17}, "fermi_level_above_the_conduction_band_bottom_eV": {"300 K": [-0.19, -0.13, -0.07, -0.01], "600 K": [-0.43, -0.31, -0.19, -0.07], "900 K": [-0.67, -0.5, -0.32, -0.14]}, "conductivity_mass_in_electron_masses": {"300 K": [17, 17, 17, 19], "600 K": [29, 29, 29, 31], "900 K": [41, 41, 41, 44]}, "seebeck_mass_in_electron_masses": {"300 K": [9.7, 9.7, 9.6, 8.8], "600 K": [6.5, 6.5, 6.5, 6.1], "900 K": [4.9, 4.9, 4.8, 4.5]}, "highest_power_factor_over_relaxation_time_1e10_W_per_m_K2_s": {"300 K": 5.5, "600 K": 4.6, "900 K": 3.8}, "doping_at_that_power_factor_per_cm3": {"300 K": 9e+20, "600 K": 1e+21, "900 K": 1e+21}, "seebeck_coefficient_at_that_power_factor_microvolt_per_K": {"300 K": -196, "600 K": -227, "900 K": -241}, "gap_of_these_bands_eV": 1.45}, "structure": {"cell": {"a": 4.646, "b": 6.231, "c": 7.628, "alpha": 89.76, "beta": 104.97, "gamma": 91.71}, "sites": [["Ag", "2i", -0.0047, 0.295, 0.1582], ["Ba", "2i", 0.3233, 0.2053, 0.6689], ["F", "2i", 0.2034, 0.9856, 0.3686], ["F", "2i", 0.2179, 0.4937, 0.3455], ["F", "2i", 0.2525, 0.8906, 0.0208], ["F", "2i", 0.2475, 0.3624, -0.0024], ["F", "2i", 0.2719, 0.7484, 0.6883]], "relaxed_in": "r²SCAN", "starting_structure": "a guess, made by putting other elements into another crystal's structure, and relaxing or resizing it with learned potentials"}, "ground_state": {"method": "r²SCAN", "program": "dft", "energy_above_hull_meV_per_atom": 7, "magnetic_order": "none"}, "notes_on_the_results": {"notes": ["The undoped crystal's own electrons and holes change the coefficient by 10 μV/K or more up to 10¹⁹ per cm³ at 900 K, and the second set's often at heavier doping and lower temperature too. Those values hang on the gap, and on giving electrons and holes the same relaxation time. r²SCAN usually makes a gap too narrow. HSE06 gives these bands a gap of 2.98 eV.", "The electrons are so heavy that they may hop rather than move in bands, which the calculation assumes.", "The bands have a gap of 1.45 eV, against a gap of 1.45 eV without spin–orbit coupling.", "Within 0.3 eV of their bottom, the conduction bands have minima at the zone-boundary point k = (0.5, 0, 0) (one valley). Here k is in the reciprocal axes of the conventional cell. Valleys with a barrier of under 15 meV between them count as one.", "The undoped values hang on the gap, and the coefficient above all on the assumption that electrons and holes have the same relaxation time. At 300 and 600 K the gap is too wide for the sums to give them.", "The highest power factor is sought among the dopings of 10¹⁷ to 10²¹ per cm³ that give the coefficient the carriers' own sign, and leave the Fermi level within 0.5 eV of the gap. At 600 and 900 K it is still rising at one of those limits."]}, "run_times": {"this_property": ["r²SCAN+SOC single point with band energies, 2 runs (14 atoms, 48 k-points): 30 s (bands at 85 k-points) and 48 s (bands at 228 k-points) on 16 vCPUs (AMD EPYC).", "BoltzTraP2, band interpolation and Boltzmann transport (14 atoms, 12 bands, 277 irreducible k-points): 5 s on 4 vCPUs (AMD EPYC).", "BoltzTraP2, band interpolation and search for valleys (14 atoms, 12 bands, 277 irreducible k-points): 2 s on 4 vCPUs (AMD EPYC).", "Together these used 21 vCPU-minutes."]}}